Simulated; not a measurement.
{"formula": "ZnSeO3", "space_group": "Pnma", "property": "point defect", "of": {"defect": "Cl on O's site", "site": ["O", "8d", 0.1878, 0.0777, 0.3679]}, "method": {"name": "r²SCAN supercell at one k-point, searched from several starting structures in PBEsol, corrected for its size, and set against HSE06's band edges", "program": "VASP 6.6.1, with our DFT code for the band edges and the permittivity, and pydefect 0.10.1 for the correction"}, "notes": ["Charges from +1 to −1 were calculated, in a supercell of 80 atoms whose images lie 10.1 Å apart. There, at one mean-value k-point, away from Γ, VASP relaxed twelve defect structures with PBEsol, and then, with r²SCAN, the best at each charge that the defect held. A relaxation stops, often at its first step in the second functional, once it is predicted to gain under 4 meV more in the first or 8 meV in the second, and that gain is counted. One that runs out of steps may have up to 50 meV left. The size correction (after Kumagai and Oba) uses a static permittivity of 10 to 21 by axis. Of two sites it is on the one that is lowest at a charge of +1, by 0.54 eV in PBEsol. Its other charges were started only there, and on another site its levels may differ.", "The remaining notes are on the crystal's structure and ground state.", "A real form can lie above another if it is made at high pressure or temperature. DFT can also misrank two forms, as r²SCAN puts rutile above anatase, and hcp Co above bcc.", "The gap in r²SCAN is typically 20 to 30% too narrow, by our tests."], "caution": "Some of these results are doubtful; see the notes after them.", "structure": {"cell": {"a": 5.929, "b": 7.661, "c": 5.046}, "sites": [["Zn", "4a", 0, 0, 0], ["Se", "4c", 0.0271, 0.25, 0.484], ["O", "4c", 0.0743, 0.25, 0.8203], ["O", "8d", 0.1878, 0.0777, 0.3679]], "relaxed_in": "r²SCAN", "starting_structure": "a calculated one from the Materials Project"}, "values": {"host_band_gap_eV": 5.18, "stable_charges": [1, 0, -1], "transition_levels": [{"charges": "+1/0", "above_valence_band_eV": 3.02, "below_conduction_band_eV": 2.15}, {"charges": "0/-1", "above_valence_band_eV": 3.8, "below_conduction_band_eV": 1.37}], "formation_energy_with_fermi_level_at_valence_band_top_eV": {"+1": -0.02, "0": 3.0, "-1": 6.81}, "formation_energy_with_fermi_level_in_mid_gap_eV": 2.57, "growth_for_these_energies": {"favours_the_defect": "most", "chemical_potentials_from_elements_at_0_K_eV": {"Cl": -1.2, "O": -1.24}, "in_equilibrium_with": ["Cl₂ gas at 1000 K and 1 bar", "elemental Se", "solid ZnO from the Materials Project"]}, "unpaired_electrons": {"+1": 0, "0": 1, "-1": 0}, "capture_of_a_carrier": {"charge_before": 0, "captures": "hole", "zero_phonon_line_eV": 3.02, "relaxation_energy_eV": 1.15, "mean_phonon_energy_meV": 49, "huang_rhys_factor": 23.3, "classical_barrier_to_nonradiative_capture_eV": 0.76, "emission_peak_if_radiative_eV": 1.87, "emission_width_at_300_K_eV": 0.65}}, "ground_state": {"method": "r²SCAN", "program": "our DFT code", "energy_above_hull_meV_per_atom": 44, "magnetic_order": "none"}, "notes_on_the_results": {"notes": ["Aligned by the mean electrostatic potential, HSE06's valence-band top lies 0.59 eV below r²SCAN's, and its conduction-band bottom 0.41 eV above r²SCAN's, whose gap is 4.18 eV with the supercell's settings. Unless it is said below, a deep level stays put while those edges move, so its depth changes by that edge's shift.", "At a charge of +1, it has 2 Zn at 2.32 to 2.38 Å and 1 Se at 2.51 Å, where O had 1 Se at 1.73 Å and 2 Zn at 2.06 to 2.25 Å, and one Se atom has moved 0.7 Å away from the defect's site. At a charge of 0, with one unpaired electron and 59% of the atoms' spin on one Se, it has 2 Zn at 2.26 to 2.35 Å and 1 Se at 2.65 Å, where O had 1 Se at 1.73 Å and 2 Zn at 2.06 to 2.25 Å, and one Se atom has moved 0.8 Å away from the defect's site. At a charge of −1, it has 2 Zn at 2.18 to 2.38 Å, where O had 1 Se at 1.73 Å and 2 Zn at 2.06 to 2.25 Å (of which 1 Se is now 2.77 Å away), and lies 0.3 Å off the site, and one Se atom has moved 0.8 Å away from the defect's site.", "At a charge of 0 the defect can capture a hole from the valence-band top, which frees 3.02 eV. The atoms then move, by 4.1 amu^½ Å in mass-weighted distance, and give 1.15 eV to phonons, so the emission peaks at 1.87 eV. Of that relaxation, 0.13 eV is the correction for the cell's size, mostly for the ions' polarisation beyond it. The motion and its forces are only those within the cell. By the forces that set off that motion, the phonons' mean energy is 49 meV, and so the Huang–Rhys factor is 23. That makes the band 0.56 eV wide at half its height in the cold, and 0.65 eV at 300 K. The two states' parabolas cross 0.76 eV up, which is the classical barrier to capture without light. Any error in HSE06's gap passes into these energies. Stiff modes rule the phonons' mean energy, so the Huang–Rhys factor is a lower bound. The hole is taken from its band's edge, though by this method it first traps itself in this crystal, by 0.47 eV, which would lower the zero-phonon line by as much. In our tests in GaN, this method's emission peaks were 0.15 to 0.9 eV too low.", "Cl₂ and O₂ are taken as no richer than at 1000 K and 1 bar, and all else is at 0 K. With the Fermi level less than 0.02 eV above the valence-band top its energy is below zero, so it would form until it had pushed the Fermi level back. The supercell's shape and volume were held, and the strain around this Cl reaches its images, so the formation energies may be too high or too low.", "Only the nearest neighbours are listed, so longer bonds may be left out. HSE06 often makes so wide a gap too narrow, by a few tenths of an eV or, in the widest, by over 2 eV, so levels may lie further from one edge or both than is given, and one just inside the true gap may be missed. The edges' error also passes into the formation energies of charged states, and of those with a shallow or localised carrier.", "The remaining notes are on the crystal's structure and ground state.", "The crystal lies 44 meV per atom above another structure of this formula, a measured one (COD 9017370) in space group Pbca."], "on_the_method": {"known_error": "Twenty donors' levels were 0.15 eV from measured ones on average, but the seven deeper than 0.1 eV were 0.4 off and the worst 1.4; formation energies were 0.5 eV off for Schottky and Frenkel pairs, nearly all in halides, and a like calculation of neutral oxygen vacancies was 0.8 eV off."}}, "run_times": {"this_property": ["Our DFT code, r²SCAN single point (20 atoms, 54 k-points): 9 s on 4 vCPUs (Intel Xeon 6975P-C).", "Our DFT code, HSE06 single point with band energies (20 atoms, 24 k-points, bands at 3 k-points): 77 s on 16 vCPUs (Intel Xeon).", "Our DFT code, r²SCAN single point with band energies (20 atoms, 96 k-points, bands at 4 k-points): 12 s on 4 vCPUs (Intel Xeon).", "Our DFT code, r²SCAN DFPT Γ-point phonons, permittivity and Born charges with their ground state (20 atoms, 54 k-points, further k-points of its own for the field's response): 56 s on 16 vCPUs (AMD EPYC).", "pydefect, finite-size charge corrections, 13 runs: 2 to 3 s each on 4 vCPUs, summing to 31 s.", "Its runs, timed or not, include those on the perfect crystal, and any on an element, but not those behind its hull of competing phases."]}}